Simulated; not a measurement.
{"formula": "CoSbS", "space_group": "Pbca", "property": "point defect", "of": {"defect": "interstitial H"}, "method": {"name": "r²SCAN supercell at one k-point, searched from several starting structures in PBEsol, corrected for its size, and set against HSE06's band edges", "program": "VASP 6.6.1, with our DFT code for the band edges and the permittivity, and pydefect 0.10.1 for the correction", "known_error": "Hydrogen's levels were 0.07 eV from measured ones on average in eight semiconductors; formation energies were 0.5 eV off for Schottky and Frenkel pairs, nearly all in halides, and a like calculation of neutral oxygen vacancies was 0.8 eV off."}, "notes": ["Charges from +1 to −1 were calculated, in a supercell of 96 atoms whose images lie 11.8 Å apart. There, at one mean-value k-point, away from Γ, VASP relaxed twelve defect structures with PBEsol, and then, with r²SCAN, the best at each charge that the defect held. A relaxation stops, often at its first step in the second functional, once it is predicted to gain under 4 meV more in the first or 8 meV in the second, and that gain is counted. One that runs out of steps may have up to 50 meV left. The size correction (after Kumagai and Oba) uses a static permittivity of 25 to 29 by axis.", "This method can miss carriers that trap themselves on low-spin Co in its oxides, so it may miss one on Co here, and a shallow level may in truth be deep.", "H₂ is taken as no richer than at 1000 K and 1 bar, and all else is at 0 K. Steam and hydrogen's other gaseous compounds are counted only as solids at 0 K, so in a crystal that hydrogen reduces easily the true formation energy is higher.", "Only its likeliest places were calculated, so a lower one may have been missed. Only the nearest neighbours are listed, so longer bonds may be left out. HSE06 may make the gap of a non-magnetic compound of Co far too wide, as it does pyrite's by over 1 eV, so levels may lie nearer one edge or both than is given. The edges' error also passes into the formation energies of charged states, and of those with a shallow or localised carrier."], "caution": "The crystal's structure or ground state is in some doubt; see the notes after the results.", "structure": {"cell": {"a": 5.845, "b": 5.924, "c": 11.669}, "sites": [["Co", "8c", 0.0152, 0.1801, 0.1401], ["Sb", "8c", 0.1297, 0.1916, 0.9305], ["S", "8c", 0.1254, 0.5563, 0.1859]], "relaxed_in": "r²SCAN", "starting_structure": "a calculated one from the Materials Project"}, "values": {"host_band_gap_eV": 1.0, "stable_charges": [1, 0], "transition_levels": [{"charges": "+1/0", "above_valence_band_eV": 0.99, "below_conduction_band_eV": 0.01, "kind": "shallow donor"}], "formation_energy_with_fermi_level_at_valence_band_top_eV": {"+1": 1.02, "0": 2.01, "-1": 3.05}, "formation_energy_with_fermi_level_in_mid_gap_eV": 1.52, "growth_for_these_energies": {"favours_the_defect": "most", "chemical_potentials_from_elements_at_0_K_eV": {"H": -0.71}, "in_equilibrium_with": ["H₂ gas at 1000 K and 1 bar"]}}, "ground_state": {"method": "r²SCAN", "program": "our DFT code", "energy_above_hull_meV_per_atom": 50, "magnetic_order": "none"}, "notes_on_the_results": {"notes": ["Aligned by the mean electrostatic potential, HSE06's valence-band top lies 0.30 eV below r²SCAN's, and its conduction-band bottom 0.22 eV above r²SCAN's, whose gap is 0.48 eV with the supercell's settings. These values leave out spin–orbit coupling, which hardly changes the ground state's gap. Unless it is said below, a deep level stays put while those edges move, so its depth changes by that edge's shift.", "The level (+1/0) is shallow: no deeper state of its electron was found by a search that began in PBEsol, and a hydrogen-like model with a calculated band mass of 0.59 free-electron masses binds it by roughly 0.011 eV. No negative state was found to be stable in the gap (though the crossing (+1/−1) lies only 0.02 eV inside the conduction band).", "At a charge of +1, it has 1 Co at 1.53 Å and 1 Sb at 1.84 Å.", "At a charge of −1 it or the atoms near it can rearrange, but the best such structure that was found misses being stable by 0.04 eV where it comes nearest: it has 2 Sb at 1.90 to 1.93 Å and 1 S at 2.28 Å.", "The remaining notes are on the crystal's structure and ground state.", "The crystal lies 50 meV per atom above another structure of this formula, a measured one (COD 9004094) in space group Pbca too but with its atoms arranged differently.", "In r²SCAN, a gap as narrow as this crystal's is often half the real one, or less."]}, "run_times": {"this_property": ["Our DFT code, r²SCAN single point (24 atoms, 24 k-points): 30 s on 4 vCPUs (Intel Xeon).", "Our DFT code, HSE06 single point with band energies (24 atoms, 75 k-points, bands at 8 k-points): 9.8 min on 32 vCPUs (Intel Xeon).", "Our DFT code, HSE06 single point (24 atoms, 75 k-points): 4.2 min on 32 vCPUs (Intel Xeon).", "Our DFT code, r²SCAN single point with band energies (24 atoms, 75 k-points, bands at 4 k-points): 44 s on 4 vCPUs (Intel Xeon).", "Our DFT code, r²SCAN DFPT Γ-point phonons, permittivity and Born charges with their ground state (24 atoms, 100 k-points, further k-points of its own for the field's response): 8.1 min on 16 vCPUs (Intel Xeon).", "pydefect, finite-size charge corrections, 12 runs: 1 to 3 s each on 4 vCPUs (AMD EPYC), summing to 25 s.", "Its runs, timed or not, include those on the perfect crystal, and any on an element, but not those behind its hull of competing phases."]}}